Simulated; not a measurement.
{"material": "amorphous Si₀.₈In₀.₂O₁.₉ on GaN", "family": "amorphous insulators on GaN and silicon carbide", "design": {"channel": "GaN", "host": "Si", "guest": "In", "share": 0.2, "nitrogen": 0}, "what": "one cell of amorphous Si₀.₈In₀.₂O₁.₉", "formula": "In8O76Si32", "method": "Quenched from the melt with the learned potential PET-MAD, which also gave the vibrations, and relaxed with its cell in r²SCAN (our DFT code). The gap with vibrations is from one snapshot, so its difference from the gap at rest is noisy. A gap is at Γ. It passes over one filled level for every 20 anions, and up to as many empty ones that are spread over fewer than ten atoms. The optical permittivity is from r²SCAN in VASP.", "check_against_measurements": {"summary": "Barriers for holes were compared with 18 photoemission values from three groups, mostly of simple oxides on GaN. A change of insulator within one group's values was 0.63 eV off, against 1.03 eV for predicting no change, but among the metal oxides alone it was hardly better than predicting no change. Barriers for electrons failed the same check (1.6 eV off, no better than no change), and oxynitrides, the interface's own dipole and the other properties are unchecked.", "properties": {"barrier for holes": {"bar": "missed, with an error in a change of 0.63 eV, where 0.5 was allowed and predicting no change gives 1.03", "least_change_taken_as_resolved": "0.65 eV"}}, "failed": {"barrier for electrons": "an error in a change of 1.63 eV, against a bar of 0.50 and 1.60 for predicting no change"}}, "known_limit": "Against 12 measured cases on GaN and SiC, ten of this method's conduction edges were within about 0.8 eV, as often high as low. MgO's was about 3 eV too low, and that of an oxide of Al and Ti 1.5 eV too high. So a change in the barrier for electrons between insulators was no better than predicting none.", "caveats": ["By our own rule, a cell is partly crystallised if its cations' strongest Bragg peak is over half a perfect crystal's. Glassy ones have 0.15 to 0.4 of it, and some lie between.", "The hybrid's gaps of these glasses can miss those of real films by about 2 eV either way. Silica's is 9.9 eV against a measured 8.9 (Afanas'ev and Stesmans, 2000), and MgO's barriers on GaN are 2.3 eV for holes and 0.1 for electrons, against a measured 1.2 and 2.8 (Supardan and colleagues, 2019)."], "quench_ps": 13.8, "partly_crystallised": false, "density_g_cm3": 2.902, "optical_permittivity_zz": 2.36, "gap_ev": {"r2scan": 3.594, "hse06": 4.735, "dielectric_dependent_pbe0": 7.299, "dielectric_dependent_pbe0_with_vibrations": 7.172}, "cations": {"In": {"anions_around": 4.625, "median_bond_angstrom": 2.096}, "Si": {"anions_around": 4.0, "median_bond_angstrom": 1.622}}, "largest_force_left_ev_angstrom": 0.052, "structure_from_learned_potential": {"lattice_angstrom": [[12.035, 0.0, 0.0], [0.0, 12.035, 0.0], [0.0, 0.0, 12.035]], "sites_fractional": [["O", 0.9086, 0.2162, 0.4486], ["Si", 0.9339, 0.3522, 0.2104], ["O", 0.13, 0.5261, 0.5597], ["Si", 0.28, 0.0999, 0.8648], ["Si", 0.0543, 0.9511, 0.2091], ["O", 0.6901, 0.5941, 0.3308], ["O", 0.8257, 0.3383, 0.2892], ["Si", 0.4901, 0.4938, 0.0598], ["In", 0.2805, 0.0919, 0.4741], ["O", 0.0044, 0.2724, 0.8919], ["O", 0.7052, 0.3018, 0.4741], ["O", 0.4657, 0.8992, 0.2044], ["O", 0.413, 0.6833, 0.8093], ["O", 0.5328, 0.5207, 0.1849], ["Si", 0.6983, 0.7962, 0.9654], ["O", 0.0222, 0.669, 0.4259], ["O", 0.5967, 0.7278, 0.203], ["Si", 0.6602, 0.0716, 0.2425], ["O", 0.678, 0.1177, 0.1176], ["O", 0.3214, 0.0219, 0.3261], ["O", 0.5356, 0.0805, 0.2965], ["Si", 0.4777, 0.6087, 0.5001], ["O", 0.6234, 0.7445, 0.8665], ["Si", 0.2851, 0.644, 0.8244], ["O", 0.0322, 0.0709, 0.281], ["O", 0.3965, 0.1068, 0.8037], ["Si", 0.7089, 0.6633, 0.4522], ["In", 0.5564, 0.1093, 0.7579], ["O", 0.2678, 0.3587, 0.6256], ["Si", 0.1802, 0.8795, 0.5801], ["O", 0.8963, 0.7171, 0.2504], ["In", 0.4239, 0.3259, 0.5779], ["Si", 0.2472, 0.467, 0.007], ["O", 0.0299, 0.8594, 0.8869], ["O", 0.5842, 0.5542, 0.7772], ["Si", 0.7241, 0.1439, 0.9923], ["O", 0.2044, 0.1827, 0.1953], ["O", 0.3655, 0.4462, 0.066], ["O", 0.5769, 0.263, 0.6592], ["O", 0.3134, 0.9116, 0.5794], ["Si", 0.1905, 0.4578, 0.6619], ["O", 0.6802, 0.9366, 0.2365], ["Si", 0.7958, 0.2471, 0.3861], ["O", 0.5314, 0.8904, 0.629], ["Si", 0.1109, 0.1908, 0.2907], ["O", 0.4111, 0.1627, 0.5432], ["Si", 0.0184, 0.7243, 0.3042], ["Si", 0.8583, 0.6767, 0.6392], ["O", 0.8247, 0.8083, 0.6581], ["O", 0.9271, 0.2882, 0.0941], ["O", 0.4724, 0.6271, 0.3642], ["O", 0.4718, 0.9019, 0.4238], ["Si", 0.7018, 0.403, 0.9938], ["Si", 0.4448, 0.9785, 0.313], ["O", 0.6949, 0.0307, 0.6805], ["O", 0.0686, 0.1288, 0.0349], ["O", 0.9581, 0.4869, 0.1956], ["O", 0.0414, 0.3024, 0.273], ["O", 0.7426, 0.1375, 0.3257], ["Si", 0.1498, 0.8722, 0.8242], ["O", 0.1453, 0.1841, 0.4194], ["O", 0.1124, 0.8956, 0.6957], ["O", 0.1525, 0.4818, 0.1005], ["O", 0.209, 0.3644, 0.9309], ["O", 0.7193, 0.4271, 0.6586], ["O", 0.6137, 0.8683, 0.0407], ["O", 0.7702, 0.7106, 0.0425], ["O", 0.1047, 0.6517, 0.2283], ["O", 0.9536, 0.9245, 0.1285], ["Si", 0.0817, 0.6498, 0.5438], ["Si", 0.7118, 0.5112, 0.7629], ["Si", 0.6974, 0.3045, 0.61], ["O", 0.7316, 0.276, 0.9786], ["O", 0.2607, 0.5828, 0.9409], ["O", 0.8585, 0.1146, 0.9787], ["O", 0.8035, 0.8661, 0.9168], ["O", 0.2861, 0.1173, 0.0006], ["O", 0.4382, 0.4887, 0.5339], ["In", 0.9337, 0.7927, 0.029], ["Si", 0.9614, 0.2002, 0.9976], ["Si", 0.531, 0.6466, 0.8597], ["Si", 0.5897, 0.8585, 0.1724], ["O", 0.2519, 0.5599, 0.7273], ["O", 0.8202, 0.629, 0.5191], ["O", 0.1015, 0.3955, 0.7452], ["O", 0.2254, 0.9749, 0.8594], ["O", 0.5664, 0.4023, 0.0008], ["O", 0.1311, 0.9792, 0.5032], ["O", 0.1722, 0.7504, 0.5479], ["O", 0.214, 0.7567, 0.827], ["O", 0.169, 0.9743, 0.1401], ["O", 0.6089, 0.623, 0.5325], ["O", 0.9939, 0.6334, 0.0395], ["Si", 0.126, 0.304, 0.8417], ["In", 0.899, 0.9063, 0.783], ["In", 0.9908, 0.071, 0.4625], ["Si", 0.4351, 0.8528, 0.5451], ["O", 0.9169, 0.0618, 0.7296], ["O", 0.5053, 0.6061, 0.9861], ["O", 0.6476, 0.0903, 0.8992], ["O", 0.747, 0.4613, 0.881], ["O", 0.4135, 0.7191, 0.5467], ["O", 0.192, 0.1891, 0.8109], ["O", 0.7046, 0.7946, 0.4335], ["Si", 0.5646, 0.6171, 0.2703], ["In", 0.8044, 0.599, 0.1732], ["O", 0.8376, 0.0199, 0.5332], ["O", 0.8005, 0.6096, 0.7386], ["In", 0.6924, 0.8958, 0.5667], ["Si", 0.8142, 0.0907, 0.6496], ["Si", 0.0568, 0.5666, 0.1359], ["Si", 0.1882, 0.0993, 0.0894], ["O", 0.7515, 0.4605, 0.1019], ["O", 0.9921, 0.67, 0.6441], ["O", 0.0621, 0.854, 0.3046], ["O", 0.7936, 0.2224, 0.6554]]}, "structure_after_r2scan": {"lattice_angstrom": [[12.035, -0.299, 0.27], [-0.299, 11.815, -0.032], [0.27, -0.032, 12.222]], "sites_fractional": [["O", 0.9113, 0.2202, 0.4479], ["Si", 0.9319, 0.3474, 0.2125], ["O", 0.1384, 0.5276, 0.5659], ["Si", 0.2804, 0.0949, 0.8626], ["Si", 0.0525, 0.9453, 0.2173], ["O", 0.6831, 0.6078, 0.3229], ["O", 0.8235, 0.3351, 0.2951], ["Si", 0.4867, 0.4908, 0.0618], ["In", 0.2784, 0.1151, 0.4702], ["O", 0.0087, 0.2669, 0.8971], ["O", 0.7083, 0.2927, 0.4863], ["O", 0.4534, 0.915, 0.1966], ["O", 0.421, 0.6886, 0.8112], ["O", 0.5266, 0.5204, 0.1844], ["Si", 0.6985, 0.7951, 0.9711], ["O", 0.038, 0.6454, 0.4165], ["O", 0.5647, 0.7354, 0.2143], ["Si", 0.6572, 0.0774, 0.2469], ["O", 0.68, 0.1347, 0.1274], ["O", 0.3141, 0.0305, 0.3292], ["O", 0.532, 0.0897, 0.3002], ["Si", 0.4823, 0.615, 0.5088], ["O", 0.6322, 0.7421, 0.8688], ["Si", 0.2927, 0.6396, 0.8162], ["O", 0.0327, 0.068, 0.2866], ["O", 0.3994, 0.1112, 0.8024], ["Si", 0.7173, 0.6832, 0.4368], ["In", 0.5631, 0.1013, 0.774], ["O", 0.2706, 0.3545, 0.6001], ["Si", 0.1807, 0.8866, 0.5768], ["O", 0.8937, 0.7011, 0.271], ["In", 0.4363, 0.3277, 0.5884], ["Si", 0.2463, 0.4657, 0.001], ["O", 0.0308, 0.8463, 0.8817], ["O", 0.5812, 0.5496, 0.779], ["Si", 0.7211, 0.1445, 0.9983], ["O", 0.2043, 0.1868, 0.1888], ["O", 0.3576, 0.4462, 0.066], ["O", 0.5797, 0.2523, 0.6711], ["O", 0.3139, 0.9182, 0.58], ["Si", 0.1996, 0.451, 0.6548], ["O", 0.6685, 0.941, 0.2307], ["Si", 0.7969, 0.2426, 0.3935], ["O", 0.5317, 0.9062, 0.6108], ["Si", 0.111, 0.1942, 0.2868], ["O", 0.419, 0.1708, 0.5302], ["Si", 0.0206, 0.7146, 0.3056], ["Si", 0.8555, 0.679, 0.6256], ["O", 0.8294, 0.8126, 0.649], ["O", 0.9219, 0.2821, 0.0981], ["O", 0.4668, 0.6035, 0.3759], ["O", 0.4594, 0.8985, 0.4111], ["Si", 0.6992, 0.4024, 0.9922], ["Si", 0.4353, 0.9862, 0.311], ["O", 0.7009, 0.0224, 0.6995], ["O", 0.0635, 0.1232, 0.0396], ["O", 0.9554, 0.484, 0.1955], ["O", 0.0404, 0.302, 0.2667], ["O", 0.7425, 0.1297, 0.335], ["Si", 0.1521, 0.861, 0.8161], ["O", 0.1446, 0.1965, 0.4127], ["O", 0.1116, 0.8925, 0.6946], ["O", 0.1421, 0.4814, 0.0856], ["O", 0.2161, 0.3588, 0.9244], ["O", 0.7205, 0.4254, 0.6636], ["O", 0.6069, 0.8632, 0.0413], ["O", 0.7628, 0.7141, 0.0533], ["O", 0.1033, 0.658, 0.2127], ["O", 0.9514, 0.9141, 0.1421], ["Si", 0.0859, 0.6455, 0.5367], ["Si", 0.7095, 0.5128, 0.7645], ["Si", 0.7015, 0.2983, 0.6196], ["O", 0.7322, 0.2765, 0.9647], ["O", 0.2636, 0.5826, 0.934], ["O", 0.8527, 0.1098, 0.9832], ["O", 0.809, 0.8658, 0.92], ["O", 0.2814, 0.116, 0.9953], ["O", 0.4644, 0.4959, 0.5661], ["In", 0.9321, 0.7965, 0.0262], ["Si", 0.9602, 0.1946, 0.0026], ["Si", 0.5329, 0.6453, 0.861], ["Si", 0.5736, 0.8636, 0.1707], ["O", 0.2718, 0.5459, 0.7237], ["O", 0.8171, 0.635, 0.5063], ["O", 0.1121, 0.3828, 0.7415], ["O", 0.2309, 0.9635, 0.8562], ["O", 0.563, 0.3968, 0.0062], ["O", 0.1332, 0.9919, 0.5105], ["O", 0.1695, 0.7579, 0.5355], ["O", 0.2144, 0.7451, 0.8066], ["O", 0.166, 0.9722, 0.1413], ["O", 0.6111, 0.6605, 0.5223], ["O", 0.9777, 0.6313, 0.0435], ["Si", 0.1311, 0.2957, 0.8402], ["In", 0.9053, 0.8992, 0.7789], ["In", 0.9945, 0.0787, 0.4673], ["Si", 0.4314, 0.8599, 0.5373], ["O", 0.9214, 0.064, 0.7402], ["O", 0.5042, 0.6029, 0.9856], ["O", 0.6386, 0.0802, 0.9177], ["O", 0.7426, 0.4731, 0.8833], ["O", 0.4094, 0.7222, 0.5478], ["O", 0.1923, 0.1785, 0.8089], ["O", 0.7324, 0.8173, 0.4224], ["Si", 0.5538, 0.6161, 0.2743], ["In", 0.806, 0.5955, 0.1716], ["O", 0.843, 0.0265, 0.5469], ["O", 0.7968, 0.6153, 0.7299], ["In", 0.6977, 0.9015, 0.5644], ["Si", 0.8197, 0.0909, 0.666], ["Si", 0.051, 0.5666, 0.1282], ["Si", 0.1837, 0.0986, 0.0877], ["O", 0.7496, 0.4545, 0.1005], ["O", 0.988, 0.6672, 0.6295], ["O", 0.0613, 0.8496, 0.3123], ["O", 0.798, 0.2239, 0.6669]]}, "run_times": ["r²SCAN and HSE06 on the channel's crystal in our DFT code (4 atoms): 11 s on 16 vCPUs (Intel Xeon).", "melt, quench and vibrations of the glass with PET-MAD, 6 runs (116 atoms): 4,463 to 4,695 s each on 4 vCPUs (AMD EPYC).", "r²SCAN relaxation of the glass in our DFT code, 6 runs (116 atoms): 132 to 743 s each on 16 vCPUs (AMD EPYC, Intel Xeon).", "levels of the glass in our DFT code, once with HSE06 and twice with dielectric-dependent PBE0, 6 runs (116 atoms): 223 to 407 s each on 16 vCPUs (AMD EPYC).", "melt and quench of the insulator on the channel with PET-MAD, 10 runs (293 atoms): 1,203 to 4,029 s each on 16 vCPUs (AMD EPYC).", "r²SCAN relaxation of the stack in our DFT code, 10 runs (383 atoms): 276 to 1,122 s each on 16 vCPUs (AMD EPYC, Intel Xeon)."]}